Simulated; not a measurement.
{"formula": "LiCuIn2Te4", "space_group": "I-4", "property": "Bader charges", "method": {"name": "r²SCAN+rVV10, with Bader's analysis of the density", "program": "our DFT code", "known_error": "In our tests on over 100 crystals, our DFT code's and VASP's mean charges of an element differed by 0.01 e in the median, and by about 0.3 e at most, in perchlorates, where our DFT code's match a calculation with all the electrons."}, "notes": ["A Bader charge is not an oxidation state: in a salt it's usually smaller, and in an alloy it also counts how the atoms share the space.", "Our own script averages the atoms' charges, and gives any maximum of the density on a bond between two like atoms of a non-metal or metalloid to those atoms.", "The values leave out spin–orbit coupling.", "The remaining notes are on the crystal's structure and ground state.", "r²SCAN+rVV10 puts Cu's and Ag's filled d levels too high, so such a compound's gap is typically 0.6 to 1.1 eV too narrow, and can close.", "With spin–orbit coupling a gap in r²SCAN+rVV10 is usually too narrow, so it needn't be nearer the real one than the gap without."], "values": {"mean_charges_e": {"Li": 0.87, "Cu": 0.23, "In": 0.82, "Te": -0.69}, "mean_basin_volumes_Å3": {"Li": 3.9, "Cu": 17.3, "In": 24.6, "Te": 44.5}}, "structure": {"cell": {"a": 6.281, "c": 12.6}, "sites": [["Li", "2a", 0, 0, 0], ["Cu", "2c", 0, 0.5, 0.25], ["In", "2b", 0, 0, 0.5], ["In", "2d", 0, 0.5, 0.75], ["Te", "8g", 0.2273, 0.2592, 0.129]], "relaxed_in": "r²SCAN+rVV10", "starting_structure": "a calculated one from the Materials Project"}, "ground_state": {"method": "r²SCAN+rVV10", "program": "our DFT code", "energy_above_hull_meV_per_atom": 6, "magnetic_order": "none"}, "run_times": {"this_property": ["Our DFT code, r²SCAN+rVV10 single point with Bader charges (8 atoms, 144 k-points): 55 s on 4 vCPUs (Intel Xeon)."]}}